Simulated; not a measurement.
{"formula": "Ca2IrB", "space_group": "R3m", "property": "optical response and colour of a metal", "method": {"name": "r²SCAN+rVV10", "program": "dft", "known_error": "In our tests on 21 metals, its reflectance near 633 nm missed the measured one by 4 percentage points in the median, but by 19 to 28 in copper, TiN and AuAl₂, and in an earlier test by 38 in VN."}, "notes": ["The spectrum is that of independent particles, without local fields or spin–orbit coupling. The free electrons' damping isn't calculated, but taken as 0.1 eV. The transitions between bands are smeared by 0.1 eV, and their lifetimes, which would smooth peaks and dips, are left out.", "A reflectance is a flat surface's at normal incidence, and the colour is that of its mirror reflection in daylight. They and ε are means over polarisations. The film is free-standing and has that mean ε, and the sunlight is AM1.5G. The sphere is far smaller than the wavelength, and a value for a range is a mean over photon energy. The dip is the lowest clear local minimum from 390 to 750 nm, and its place is only rough.", "Local fields would change ε most for light polarised perpendicular to its layers.", "The lowest plasmon is taken as the first energy at which ε₁ rises through zero with an ε₂ under 2, or under 5 if that zero is sharp. The strongest peak of energy loss can lie far higher. Over 8 eV ε₁ often grazes zero, so the plasmon can be many eV wide, and another zero could have counted. Its energy hasn't been tested against measurement."], "values": {"unscreened_plasma_energy_of_free_electrons_eV": 4.12, "least_unscreened_plasma_energy_over_polarisations_eV": 2.48, "polarisation_of_plasmon_and_onset": "across c", "lowest_plasmon_eV": 8.98, "interband_onset_eV": null, "reflectance_percent": {"450 nm": 47, "550 nm": 39, "633 nm": 36, "650 nm": 41}, "permittivity_at_633_nm": {"ε1": 0.7, "ε2": 7.2}, "dip_in_reflectance": {"wavelength_nm": 520, "reflectance_percent": 30}, "interband_ε2": {"0.5 eV": 82, "0.75 eV": 21, "1 eV": 10, "1.25 eV": 6.5, "1.5 eV": 5.7, "2 eV": 7.5, "3 eV": 7.0, "5 eV": 2.9}, "colour_CIELAB": {"L*": 67, "a*": 9, "b*": -11, "C*": 14}, "sunlight_absorbed_by_an_opaque_piece_percent": 44, "daylight_through_a_10_nm_film_percent": 46, "width_of_hyperbolic_range_eV": 0.0, "absorption_of_a_small_sphere_in_water_um2_per_um3": {"400 to 700 nm": 21, "700 to 1350 nm": 10}, "mean_interband_ε2_from_800_to_2500_nm": 17}, "structure": {"cell": {"a": 3.654, "c": 23.186}, "sites": [["Ca", "3a", 0, 0, 0], ["Ca", "3a", 0, 0, 0.183], ["Ir", "3a", 0, 0, 0.4247], ["B", "3a", 0, 0, 0.7582]], "relaxed_in": "r²SCAN+rVV10", "starting_structure": "a calculated one from the Alexandria database"}, "ground_state": {"method": "r²SCAN+rVV10", "program": "dft", "energy_above_hull_meV_per_atom": 34, "magnetic_order": "none"}, "notes_on_the_results": {"notes": ["The free electrons' plasma energy is 4.12 eV (4.7 across c and 2.5 along c). The plasmon is given for light polarised across c, where the crystal conducts best. That polarisation's ε₁ first rises through zero at 1.98 eV, but with an ε₂ of 6.4 that is too damped to count as a plasmon. The lowest zero that is sharp, or has little loss, is the plasmon at 8.98 eV. By axis, the lowest plasmons are: none under 8 eV (a zero at 1.98 eV is too damped) across c and 5.83 eV (a zero at 1.23 eV is too damped) along c.", "Up to 8 eV, the mean ε₂ of the transitions between bands has local peaks of 16 at 2.7 eV and 5.2 at 5.6 eV. For light polarised across c, the ε₂ of the transitions between bands is already over 1 at 0.3 eV, the lowest energy that is looked at, so no onset is given. A clear window, in which it stays under 1 just above the plasmon, is looked for only where the plasmon lies under 5 eV.", "At 633 nm, by axis, ε is −0.68 + 5.9i across c and 3.4 + 9.8i along c.", "Between 0.5 and 5 eV, a small sphere of it in water absorbs with its most prominent peak at 4.80 eV, where its cross-section for each volume is 117 μm² per μm³ and ε is −2.6 + 3.0i for the polarisation that absorbs most. The sphere's plasmon needs ε₁ near −3.5 and a small ε₂.", "From 3.98 eV to 5.64 eV, ε₁ is negative for one polarisation and positive for another, and that is the widest of several such stretches. But to count as hyperbolic it has to be larger in size than ε₂ in both, and no such range is 0.05 eV wide. Within that stretch it comes nearest at 4.87 eV, where ε is −2.2 + 2.8i across c and 2.7 + 3.4i along c.", "The remaining notes are on the crystal's structure and ground state.", "Another structure of this formula, one from our own calculations in space group P-3m1, lies 34 meV per atom below the crystal."]}, "run_times": {"this_property": ["r²SCAN+rVV10 single point with independent-particle optics (4 atoms, 722 k-points, 41 empty bands, k·p interpolation between the k-points): 19 min on 4 vCPUs (AMD EPYC)."]}}